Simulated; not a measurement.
{"formula": "Zr2TiNiPd3As4", "space_group": "Pm", "property": "band gap", "method": {"name": "HSE06, without phonons or spin–orbit coupling", "program": "dft", "known_error": "In our tests HSE06 closed several narrow gaps, of up to 0.3 eV, and an optical one of 0.75 eV. A zero can also be false where the real crystal has a lower symmetry."}, "structure": {"cell": {"a": 6.564, "b": 3.835, "c": 7.579, "beta": 92}, "sites": [["Zr", "1a", 0, 0, 0], ["Zr", "1a", 0.499, 0, 0.1336], ["Ti", "1b", 0.5683, 0.5, 0.5029], ["Ni", "1b", 0.1906, 0.5, 0.2593], ["Pd", "1a", 0.3985, 0, 0.7473], ["Pd", "1a", 0.9007, 0, 0.3844], ["Pd", "1b", 0.6732, 0.5, 0.8762], ["As", "1a", 0.2887, 0, 0.4324], ["As", "1a", 0.7982, 0, 0.6888], ["As", "1b", 0.2741, 0.5, 0.9448], ["As", "1b", 0.7952, 0.5, 0.1995]], "relaxed_in": "r²SCAN", "starting_structure": "a calculated one from the Open Quantum Materials Database"}, "values": {"band_gap_eV": 0.0}, "ground_state": {"method": "r²SCAN", "program": "dft", "energy_above_hull_meV_per_atom": 50, "band_gap_eV": 0.0, "magnetic_order": "none"}, "notes_on_the_results": {"notes": ["The valence and conduction bands overlap, by at least 0.55 eV."]}, "run_times": {"this_property": ["HSE06 single point with band energies (11 atoms, 105 k-points, bands at 14 k-points): 65 s on 16 vCPUs (Intel Xeon)."]}}